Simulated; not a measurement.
{"formula": "CdMoTeO6", "space_group": "P-42_1m", "property": "point defect", "of": {"defect": "Cd on Te's site"}, "method": {"name": "HSE06 supercell at one k-point, with the atoms held where r²SCAN+rVV10 left them after a search in PBEsol, and corrected for its size", "program": "VASP 6.6.1, with our DFT code for the band gap and the permittivities, and pydefect 0.10.1 for the correction"}, "notes": ["Charges from +2 to −2 were calculated, in a supercell of 72 atoms whose images lie 10.5 Å apart. There, at one mean-value k-point, away from Γ, VASP relaxed 18 defect structures with PBEsol, and then, with r²SCAN+rVV10, the best at each charge that the defect held. A relaxation stops, often at its first step in the second functional, once it is predicted to gain under 4 meV more in the first or 8 meV in the second, and that gain is counted. One that runs out of steps may have up to 50 meV left. The size correction (after Kumagai and Oba) uses a static permittivity of 8 to 31 by axis.", "Each charge's spin was chosen at a k-point that splits degenerate levels, and in PBEsol unless another came close there, so a higher one may be the true one. This Cd has no valence electron left to give once the defect's charge is −2, so at 0 the further holes are on the host's atoms. Only the nearest neighbours are listed, so longer bonds may be left out.", "In such a compound of Mo, HSE06's gap may be too wide as well as too narrow, and the levels' depths err with it.", "The remaining notes are on the crystal's structure and ground state.", "In a wide-gap oxide of Ti, V, Nb, Ta, Mo or W, the gap in r²SCAN+rVV10 is typically 0 to 15% below the measured edge of absorption, by our tests."], "caution": "Some of these results are doubtful; see the notes after them.", "structure": {"cell": {"a": 5.261, "c": 8.991}, "sites": [["Cd", "2a", 0, 0, 0], ["Mo", "2c", 0, 0.5, 0.3155], ["Te", "2c", 0, 0.5, 0.7383], ["O", "4e", 0.1821, 0.6821, 0.4321], ["O", "4e", 0.2823, 0.7823, 0.7869], ["O", "4e", 0.306, 0.806, 0.1258]], "relaxed_in": "r²SCAN+rVV10", "starting_structure": "a measured one from the Crystallography Open Database"}, "values": {"host_band_gap_eV": 4.32, "stable_charges": [2, 1, 0, -2], "transition_levels": [{"charges": "+2/+1", "above_valence_band_eV": 0.49, "below_conduction_band_eV": 3.83}, {"charges": "+1/0", "above_valence_band_eV": 1.61, "below_conduction_band_eV": 2.71}, {"charges": "0/-2", "above_valence_band_eV": 1.83, "below_conduction_band_eV": 2.49}]}, "ground_state": {"method": "r²SCAN+rVV10", "program": "our DFT code", "energy_above_hull_meV_per_atom": 9, "magnetic_order": "none"}, "notes_on_the_results": {"notes": ["VASP then ran HSE06 on five of the defect's structures and on the perfect cell, with the atoms held. Those are the states that were stable in r²SCAN or might become so, and the hybrid hasn't tested any other charge. The valence-band top is the perfect cell's highest level, moved by r²SCAN's step from its k-point to the true top, and the gap of 4.3 eV is HSE06's by our DFT code. These values leave out spin–orbit coupling, which narrows the ground state's gap by 0.03 eV.", "As the Fermi level rises through the gap, the defect's charge goes from +2 to +1, then 0, then −2. (+2/+1) lies 0.49 eV above the valence-band top and 3.83 eV below the conduction-band bottom. (+1/0) lies 1.61 eV above the valence-band top and 2.71 eV below the conduction-band bottom. (0/−2) lies 1.83 eV above the valence-band top and 2.49 eV below the conduction-band bottom. It takes more than one electron at once (negative U), and there the charge −1 lies 0.60 eV higher.", "Counting from the valence-band top, the study from r²SCAN+rVV10's energies, in the same gap, has (+2/+1) at 0.75 eV; (+1/0) at 1.53 eV; (0/−2) at 1.72 eV.", "At a charge of −2, it has 6 O at 2.22 to 2.66 Å, where Te had 6 O at 1.89 to 2.82 Å. At a charge of 0, it has 8 O at 2.32 to 2.58 Å, where Te had 4 O at 1.89 to 2.15 Å, and lies 0.6 Å off the site, and 2 O atoms have moved 0.8 Å off their sites, and two O have formed a bond of 1.49 Å. At a charge of +1, with one unpaired electron and 94% of the atoms' spin on two O, it has 8 O at 2.26 to 2.63 Å, where Te had 4 O at 1.89 to 2.15 Å, and lies 0.7 Å off the site, and 2 O atoms have moved 1.0 Å off their sites, and two O have formed a bond of 1.34 Å. At a charge of +2, with two unpaired electrons and 80% of the atoms' spin on two O, it has 7 O at 2.24 to 2.71 Å, where Te had 4 O at 1.89 to 2.15 Å (of which 1 O is now 2.80 Å away), and lies 0.8 Å off the site, and 2 O atoms have moved 1.0 to 1.1 Å off their sites, and two O have formed a bond of 1.27 Å.", "At a charge of +2, HSE06 leaves a force of 2.9 eV/Å, net of any in the perfect cell, on an atom, so that state might gain up to some tenths of an eV by relaxing.", "At a charge of +2 at least one starting structure didn't settle, or rearranged the whole cell, and is left out."], "on_the_method": {"known_error": "This sort of defect wasn't checked systematically, but donors' levels deeper than 0.1 eV were 0.3 eV from measured ones on average, and anion vacancies' 0.5 eV."}}, "run_times": {"this_property": ["Our DFT code, r²SCAN single point, 2 runs (18 atoms): 18 s (36 k-points) and 24 s (150 k-points) on 4 vCPUs (AMD EPYC).", "Our DFT code, r²SCAN single point with band energies, 3 runs (18 atoms, 36 k-points): from 20 s (bands at 29 k-points) to 32 s (bands at 45 k-points) on 4 vCPUs (AMD EPYC), summing to 72 s.", "Our DFT code, HSE06 single point with band energies (18 atoms, 32 k-points, bands at 3 k-points): 69 s on 16 vCPUs (AMD EPYC).", "Our DFT code, r²SCAN single point with band energies (18 atoms, 72 k-points, bands at 4 k-points): 15 s on 4 vCPUs (AMD EPYC).", "Our DFT code, r²SCAN DFPT Γ-point phonons, permittivity and Born charges with their ground state (18 atoms, 36 k-points, further k-points of its own for the field's response): 37 s on 16 vCPUs (AMD EPYC).", "pydefect, finite-size charge corrections, 21 runs: 2 to 3 s each on 4 vCPUs, summing to 46 s.", "Its runs, timed or not, include those on the perfect crystal, and the semilocal search for the defect's structures."]}}